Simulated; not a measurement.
{"formula": "Sr3Sc2O6", "space_group": "I4/mmm", "property": "point defect", "of": {"defect": "Zr on Sc's site"}, "method": {"name": "r²SCAN supercell at one k-point, searched from several starting structures in PBEsol, corrected for its size, and set against HSE06's band edges", "program": "VASP 6.6.1, with our DFT code for the band edges and the permittivity, and pydefect 0.10.1 for the correction"}, "notes": ["Charges from +1 to −1 were calculated, in a supercell of 99 atoms whose images lie 12.2 Å apart. There, at one mean-value k-point, away from Γ, VASP relaxed ten defect structures with PBEsol, and then, with r²SCAN, the best at each charge that the defect held. A relaxation stops, often at its first step in the second functional, once it is predicted to gain under 4 meV more in the first or 8 meV in the second, and that gain is counted. One that runs out of steps may have up to 50 meV left. The size correction (after Kumagai and Oba) uses a static permittivity of 14 to 30 by axis.", "The remaining notes are on the crystal's structure and ground state.", "The gap in r²SCAN is typically 20 to 30% too narrow, by our tests."], "caution": "Some of these results are doubtful; see the notes after them.", "values": {"host_band_gap_eV": 4.04, "stable_charges": [1, 0], "further_charges_may_be_stable": true, "transition_levels": [{"charges": "+1/0", "above_valence_band_eV": null, "below_conduction_band_eV": null}], "formation_energy_with_fermi_level_at_valence_band_top_eV": {"+1": -3.37, "0": null}, "formation_energy_with_fermi_level_in_mid_gap_eV": -1.34, "growth_for_these_energies": {"favours_the_defect": "most", "chemical_potentials_from_elements_at_0_K_eV": {"Zr": -0.11, "Sc": -0.86}, "in_equilibrium_with": ["the phases into which the crystal would decompose, in its place", "elemental Sr", "solid SrO from the Materials Project", "solid SrSc₂O₄ from the Materials Project", "solid SrZrO₃ from the Materials Project"]}, "unpaired_electrons": {"+1": 0, "0": 1}}, "structure": {"cell": {"a": 4.056, "c": 20.066}, "sites": [["Sr", "2a", 0, 0, 0], ["Sr", "4e", 0, 0, 0.1811], ["Sc", "4e", 0, 0, 0.3986], ["O", "4e", 0, 0, 0.3013], ["O", "8g", 0, 0.5, 0.0826]], "relaxed_in": "r²SCAN", "starting_structure": "a calculated one, made by putting other elements into a structure from the Materials Project or the Crystallography Open Database and relaxing it with the learned potential PET-OMat"}, "ground_state": {"method": "r²SCAN", "program": "our DFT code", "energy_above_hull_meV_per_atom": 35, "magnetic_order": "none"}, "notes_on_the_results": {"notes": ["Aligned by the mean electrostatic potential, HSE06's valence-band top lies 0.74 eV below r²SCAN's, and its conduction-band bottom 0.31 eV above r²SCAN's, whose gap is 3.00 eV with the supercell's settings. Unless it is said below, a deep level stays put while those edges move, so its depth changes by that edge's shift.", "It isn't known whether the defect can turn negative.", "At a charge of +1, it has 5 O at 1.95 to 2.05 Å, where Sc had 5 O at 1.95 to 2.06 Å. At a charge of 0 the defect has the localised electron. 22% of its orbital is on one Sc, with 20% on one Zr and 8% on one O, up to 5.9 Å away. The Sc's 5 bonds to O, of 1.97 to 2.06 Å, lengthen by between 0.00 and 0.07 Å.", "These energies put the crystal 35 meV per atom above its competing phases of other formulas, so it is taken as level with them, which narrows the chemical potentials' range or fixes them.", "The following capture's numbers are only for information, and aren't settled, since the energy of one of its two charges isn't. At a charge of 0 the defect can capture a hole from the valence-band top, which frees 3.50 eV. The atoms then move, by 2.2 amu^½ Å in mass-weighted distance, and give 0.92 eV to phonons, so the emission peaks at 2.58 eV. Of that relaxation, 0.36 eV is the correction for the cell's size, mostly for the ions' polarisation beyond it. The motion and its forces are only those within the cell. By the forces that set off that motion, the phonons' mean energy is 59 meV, and so the Huang–Rhys factor is 15. That makes the band 0.55 eV wide at half its height in the cold, and 0.61 eV at 300 K. The two states' parabolas cross 1.8 eV up, which is the classical barrier to capture without light. Any error in HSE06's gap passes into these energies.", "Where Zr has a partly filled d or f shell, its levels are less sure, since r²SCAN misplaces such a shell. At a charge of −1 the extra electrons spread widely from each of the search's usual starting structures that settled in PBEsol, whose conduction band lies too low. So four distorted starting structures were relaxed again at a k-point where that band lies 0.34 eV higher. None gave a settled structure with those electrons localised in the gap. A DX centre isn't ruled out.", "At a charge of 0 the electron is loosely trapped. In our tests such ones came out up to 1.1 eV deeper than in HSE06, so that charge's energy and levels aren't settled.", "These numbers aren't settled, and are only for information. With the Fermi level at the valence-band top, the formation energy came out at 0.13 eV at a charge of 0. A localised carrier's energy is from an orbital of the distorted cell without it, and moves with its band edge from r²SCAN to HSE06. Counted from the valence-band top, the runs put the level (+1/0) at 3.50 eV.", "O₂ is taken as no richer than at 1000 K and 1 bar, and all else is at 0 K. With the Fermi level less than 3.37 eV above the valence-band top its energy is below zero, so it would form until it had pushed the Fermi level back.", "Only the nearest neighbours are listed, so longer bonds may be left out. HSE06 often makes so wide a gap too narrow, by a few tenths of an eV or, in the widest, by over 2 eV, so levels may lie further from one edge or both than is given, and one just inside the true gap may be missed. The edges' error also passes into the formation energies of charged states, and of those with a shallow or localised carrier."], "on_the_method": {"known_error": "Twenty donors' levels were 0.15 eV from measured ones on average, but the seven deeper than 0.1 eV were 0.4 off and the worst 1.4; formation energies were 0.5 eV off for Schottky and Frenkel pairs, nearly all in halides, and a like calculation of neutral oxygen vacancies was 0.8 eV off."}}, "run_times": {"this_property": ["Our DFT code, r²SCAN single point (11 atoms, 64 k-points): 7 s on 4 vCPUs (AMD EPYC).", "Our DFT code, HSE06 single point with band energies (11 atoms, 49 k-points, bands at 2 k-points): 30 s on 16 vCPUs (AMD EPYC).", "Our DFT code, r²SCAN single point with band energies (11 atoms, 147 k-points, bands at 4 k-points): 10 s on 4 vCPUs (AMD EPYC).", "Our DFT code, r²SCAN DFPT Γ-point phonons, permittivity and Born charges with their ground state (11 atoms, 64 k-points, further k-points of its own for the field's response): 15 s on 16 vCPUs (AMD EPYC).", "pydefect, finite-size charge corrections, 17 runs: 2 to 4 s each on 4 vCPUs, summing to 48 s.", "Its runs, timed or not, include those on the perfect crystal, and any on an element, but not those behind its hull of competing phases."]}}